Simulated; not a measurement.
{"formula": "ZrWMo", "space_group": "Imma", "property": "Bader charges", "method": {"name": "r²SCAN, with Bader's analysis of the density", "program": "our DFT code", "known_error": "In our tests on over 100 crystals, our DFT code's and VASP's mean charges of an element differed by 0.01 e in the median, and by about 0.3 e at most, in perchlorates, where our DFT code's match a calculation with all the electrons."}, "notes": ["A Bader charge is not an oxidation state: in a salt it's usually smaller, and in an alloy it also counts how the atoms share the space.", "Our own script averages the atoms' charges, and gives any maximum of the density on a bond between two like atoms of a non-metal or metalloid to those atoms.", "Electrons between the atoms, as in an electride, count as an atom's unless the density has a maximum there.", "The values leave out spin–orbit coupling."], "values": {"mean_charges_e": {"Zr": 1.49, "W": -0.89, "Mo": -0.6}, "mean_basin_volumes_Å3": {"Zr": 14.6, "W": 21.3, "Mo": 19.3}}, "structure": {"cell": {"a": 5.362, "b": 5.405, "c": 7.611}, "sites": [["Zr", "4e", 0, 0.25, 0.625], ["W", "4a", 0, 0, 0], ["Mo", "4c", 0.25, 0.25, 0.25]], "relaxed_in": "r²SCAN", "starting_structure": "a calculated one from the Materials Project"}, "ground_state": {"method": "r²SCAN", "program": "our DFT code", "energy_above_hull_meV_per_atom": 4, "magnetic_order": "none"}, "run_times": {"this_property": ["Our DFT code, r²SCAN single point with Bader charges (6 atoms, 9×9×9 k-mesh): 21 s on 4 vCPUs (AMD EPYC)."]}}